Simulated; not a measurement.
{"formula": "LaRuIrB2", "space_group": "I-4m2", "property": "plasma frequency and Fermi velocity", "method": {"name": "r²SCAN", "program": "The DFT code and BoltzTraP2 26.3.1", "known_error": "In our tests on 28 metals, its plasma frequencies missed the measured ones by 13% in the median and were mostly too high, most of all in the magnets Fe and FeSn, at 1.7 and 2.6 times the measured."}, "notes": ["BoltzTraP2 interpolated the bands from 556 irreducible k-points. The sums over the Fermi surface are at 300 K, without spin–orbit coupling. The plasma frequency is Drude's, unscreened. All electrons are taken to have one mean free path λ, which isn't calculated. Correlations that make electrons heavier are left out."], "structure": {"cell": {"a": 3.949, "c": 10.14}, "sites": [["La", "2a", 0, 0, 0], ["Ru", "2c", 0, 0.5, 0.25], ["Ir", "2d", 0, 0.5, 0.75], ["B", "4e", 0, 0, 0.3264]], "relaxed_in": "r²SCAN", "starting_structure": "a calculated one from the Alexandria database"}, "values": {"plasma_frequency_eV": 2.9, "rms_fermi_velocity_1e5_m_per_s": 5.0, "resistivity_times_mean_free_path_1e-16_ohm_m2": 31.0, "lowest_plasma_frequency_eV": 2.7, "highest_plasma_frequency_eV": 3.0, "resistivity_times_mean_free_path_along_best_axis_1e-16_ohm_m2": 29.4, "resistivity_times_mean_free_path_along_worst_axis_1e-16_ohm_m2": 34.7}, "ground_state": {"method": "r²SCAN", "program": "dft", "energy_above_hull_meV_per_atom": 36, "magnetic_order": "none"}, "notes_on_the_results": {"notes": ["The plasma frequency is 3.00 eV in the ab plane and 2.70 along c, with a root mean square of 2.90. On their own k-mesh, these sums have 0.20 states per eV and atom at the Fermi level.", "The resistivity times λ is 29.4 × 10⁻¹⁶ Ω m² in the ab plane and 34.7 along c, with a harmonic mean of 31.0."]}, "run_times": {"this_property": ["r²SCAN single point with band energies, 5 runs (5 atoms, 576 k-points): from 12 s (bands at 89 k-points) to 32 s (bands at 320 k-points) on 4 vCPUs, summing to 1.9 min.", "BoltzTraP2, band interpolation and Boltzmann transport, 3 runs (5 atoms, 5 bands): from 4 s (89 irreducible k-points) to 5 s (556 irreducible k-points) on 4 vCPUs (AMD EPYC), summing to 13 s.", "Together these used 8.5 vCPU-minutes."]}}